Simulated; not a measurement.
{"formula": "Pd3As2S8", "space_group": "P-3m1", "property": "dielectric response", "method": {"name": "r²SCAN perturbation theory for the field, and r²SCAN+rVV10 finite displacements for the vibrations, at 0 K", "program": "dft", "known_error": "In our tests against measurements, in r²SCAN, electronic permittivities over 5, in transition metals' compounds, were typically 16% too high (12 crystals), and static ones under 20 in those compounds were 13% off (10, mostly measured at room temperature)."}, "notes": ["In our tests on crystals that have gaps under 1.5 eV and no Pb or Bi, the electronic permittivity was up to 40% off.", "The indices and the reflectance, at normal incidence, hold well below the gap and above the vibrations, and the polarisability is by Clausius and Mossotti's relation. A single permittivity is a mean over directions, and the single index and the reflectance follow from the mean electronic permittivity. The principal indices are listed lowest first, and the birefringence is their spread.", "Tensors have x along a and y in the plane of a and b, and a Born tensor is that of the atom at its site's listed position, with a row for each direction of the field. An element's sites are numbered in the structure's order.", "The listed frequencies are harmonic, at Γ and transverse, with each degenerate set given once. Stability away from Γ wasn't calculated.", "The remaining notes are on the crystal's structure and ground state.", "The gap in r²SCAN+rVV10 is typically 20 to 30% too narrow, by our tests."], "caution": "Some of these results are doubtful; see the notes after them.", "values": {"static_permittivity": 8.27, "electronic_permittivity": 7.18, "ionic_permittivity": 1.08, "refractive_index": 2.68, "principal_refractive_indices": [2.629, 2.629, 2.78], "birefringence": 0.151, "reflectance_below_the_gap": 0.208, "electronic_polarisability_Å3_per_formula_unit": 49.3, "static_permittivity_tensor": [[7.6, 0, 0], [0, 7.6, 0], [0, 0, 9.61]], "electronic_permittivity_tensor": [[6.91, 0, 0], [0, 6.91, 0], [0, 0, 7.73]], "born_charges_e": [{"site": "Pd", "mean": 0.06, "tensor": [[0.03, 0, 0], [0, 0.22, -0.41], [0, -0.07, -0.07]]}, {"site": "As", "mean": 2.92, "tensor": [[1.68, 0, 0], [0, 1.68, 0], [0, 0, 5.41]]}, {"site": "S1", "mean": -1.23, "tensor": [[-0.54, 0, 0], [0, -0.54, 0], [0, 0, -2.61]]}, {"site": "S2", "mean": -0.59, "tensor": [[-0.3, -0.25, -0.29], [-0.25, -0.59, 0.17], [0.2, -0.12, -0.9]]}], "infrared_active_frequencies_cm-1": [72, 107, 123, 137, 182, 205, 278, 283, 306, 380, 385, 515], "permittivity_that_each_adds": [0.05, 0.09, 0.11, 0.01, 0.22, 0.24, 0.04, 0.07, 0.02, 0.0, 0.03, 0.21], "other_optical_frequencies_cm-1": [82, 86, 140, 153, 255, 266, 293, 300, 315, 362, 380, 515], "highest_polar_longitudinal_frequency_cm-1": 536}, "structure": {"cell": {"a": 6.901, "c": 7.436}, "sites": [["Pd", "3e", 0.5, 0, 0], ["As", "2d", "1/3", "2/3", 0.3429], ["S", "2d", "1/3", "2/3", 0.6177], ["S", "6i", 0.1751, 0.8249, 0.1769]], "relaxed_in": "r²SCAN+rVV10", "starting_structure": "a calculated one from the Open Quantum Materials Database"}, "ground_state": {"method": "r²SCAN+rVV10", "program": "dft", "energy_above_hull_meV_per_atom": 91, "magnetic_order": "none"}, "notes_on_the_results": {"notes": ["The least direct gap is only 1.35 eV in r²SCAN+rVV10, whose gaps are usually too narrow, so the electronic permittivity and the figures that grow with it may be too large. In our tests r²SCAN's ε∞ was 7% above measurement in GaAs, but 29% in Cu₂O, whose band edge has d states.", "Of the 1.08 that the ions add to the mean permittivity, 0.24 comes from the vibration at 205 cm⁻¹ (kinetic energy 42% S, 30% As and 28% Pd), 0.22 from that at 182 cm⁻¹ (45% As, 29% S and 26% Pd) and 0.21 from that at 515 cm⁻¹ (65% S and 35% As). The lowest vibration that adds 0.1 or more is at 123 cm⁻¹ (79% Pd and 13% As), and adds 0.11. The polar vibrations' mean frequency, weighted by what each adds and taken over inverse squares, is 162 cm⁻¹.", "The lowest optical vibration's kinetic energy is 64% S and 32% Pd, and the highest one's 65% S and 35% As.", "The structure's symmetry forbids piezoelectricity."]}, "run_times": {"this_property": ["r²SCAN+rVV10 finite-difference Γ-point phonons with their ground state (13 atoms, 5×5×5 k-mesh): 96 s on 16 vCPUs (Intel Xeon).", "r²SCAN DFPT permittivity and Born charges with their ground state (13 atoms, 5×5×5 k-mesh, further k-points of its own for the field's response): 38 s on 16 vCPUs (AMD EPYC).", "Together these used 36 vCPU-minutes."]}}